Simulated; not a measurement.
{"formula": "HfFe2Al10", "space_group": "Cmcm", "property": "electric field gradients and quadrupole couplings", "method": {"name": "r²SCAN", "program": "dft", "known_error": "In our tests on 74 crystals, 83 quadrupole couplings of various elements lay typically 10% from the measured ones, and within 25% four times in five, though small ones can be far off."}, "notes": ["The gradients are for atoms at rest. Vzz is the tensor's principal value of largest size. A coupling is the size of eQVzz/h, for the isotope's tabulated quadrupole moment Q (Stone, IAEA, INDC(NDS)-0833, 2021). A site's number counts its element's sites in the structure's order.", "Spin–orbit coupling is left out, which can move the gradients at and beside Hf. In our tests it moved some heavy elements' by next to nothing, and Bi's in Bi₂Se₃ by over half.", "The remaining notes are on the crystal's structure and ground state.", "r²SCAN puts the magnetic metals Cr, Fe and Co too low in energy beside many of their compounds, so one that has been made can seem unstable, most of all where that element is among its competing phases."], "caution": "Some of these results are doubtful; see the notes after them.", "values": {"sites": {"Hf": {"Vzz_1e21_V_per_m2": 9.75, "asymmetry": 0.1, "isotope": "177Hf", "quadrupole_coupling_size_MHz": 795, "highest_NQR_line_MHz": 170}, "Fe": {"Vzz_1e21_V_per_m2": 2.0, "asymmetry": 0.25}, "Al1": {"Vzz_1e21_V_per_m2": -3.42, "asymmetry": 0.07, "Vzz_axis": "along b (towards a neighbouring Fe)", "isotope": "27Al", "quadrupole_coupling_size_MHz": 12.1, "highest_NQR_line_MHz": 3.63}, "Al2": {"Vzz_1e21_V_per_m2": 2.32, "asymmetry": 0.1, "Vzz_axis": "at 72° to its shortest bond (to Al)", "isotope": "27Al", "quadrupole_coupling_size_MHz": 8.22, "highest_NQR_line_MHz": 2.46}, "Al3": {"Vzz_1e21_V_per_m2": 2.86, "asymmetry": 0.32, "Vzz_axis": "at 74° to its shortest bond (to Fe)", "isotope": "27Al", "quadrupole_coupling_size_MHz": 10.1, "highest_NQR_line_MHz": 2.98}, "Al4": {"Vzz_1e21_V_per_m2": 0.57, "asymmetry": 0.72, "Vzz_axis": "towards a neighbouring Al", "isotope": "27Al", "quadrupole_coupling_size_MHz": 2.04, "highest_NQR_line_MHz": 0.564}, "Al5": {"Vzz_1e21_V_per_m2": 2.62, "asymmetry": 0.83, "Vzz_axis": "at 87° to its shortest bond (to Fe)", "isotope": "27Al", "quadrupole_coupling_size_MHz": 9.3, "highest_NQR_line_MHz": 2.53}}}, "structure": {"cell": {"a": 8.74, "b": 9.948, "c": 8.79}, "sites": [["Hf", "4c", 0, 0.1318, 0.25], ["Fe", "8d", 0.25, 0.25, 0], ["Al", "8e", 0.2262, 0, 0], ["Al", "8f", 0, 0.1488, 0.5956], ["Al", "8f", 0, 0.3715, 0.0459], ["Al", "8g", 0.1526, 0.6304, 0.25], ["Al", "8g", 0.2225, 0.3606, 0.25]], "relaxed_in": "r²SCAN", "starting_structure": "a calculated one from the Alexandria database"}, "ground_state": {"method": "r²SCAN", "program": "dft", "energy_above_hull_meV_per_atom": 38, "magnetic_order": "none"}, "notes_on_the_results": {"notes": ["By Löwdin's projections, Al1's p orbital along the axis of Vzz holds 0.84 electrons, and the two across it 0.69 each on average; Al3's p orbital along the axis of Vzz holds 0.63 electrons, and the two across it 0.78 each on average; Al5's p orbital along the axis of Vzz holds 0.68 electrons, and the two across it 0.80 each on average. These counts move charge from anions to cations, so they compare only between sites with like neighbours, and to about 0.03 electron. In our tests an imbalance of under 0.2 electron followed the gradient poorly.", "At Hf and Fe, a coarser mesh of k-points may change the gradient by up to a quarter, or by 0.04 × 10²¹ V/m² where it is small.", "Where the asymmetry is near 1, Vzz's sign and axis say little."]}, "run_times": {"this_property": ["r²SCAN single point with electric field gradients, 2 runs (26 atoms): 14 s (150 k-points) and 26 s (300 k-points) on 16 vCPUs (Intel Xeon).", "r²SCAN single point (26 atoms, 256 k-points): 30 s on 16 vCPUs (Intel Xeon).", "Together these used 19 vCPU-minutes."]}}